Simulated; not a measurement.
{"formula": "TlAg2AsSe4", "space_group": "I222", "property": "relaxed structure and formation energy", "method": {"name": "r²SCAN+rVV10", "program": "our DFT code"}, "notes": ["A learned potential took the relaxation's first steps, and DFT finished it. No distortion of lower symmetry was looked for, except any that an order of spins or orbitals brings, so the crystal may be unstable against one.", "The values with spin–orbit coupling rest on a further run, with no atom moved. All the others leave it out. In our tests on six compounds, our DFT code and VASP differed by 0.01 eV per atom on average in the coupling's effect on the formation energy.", "The hull is built from a list of measured and predicted phases of these elements, in the same method. Most of those were relaxed by a learned potential and then loosely by DFT, which in a few left the potential's cell as it was.", "In our tests the cohesive energies of 22 transition metals missed by 0.4 eV per atom on average, and a compound carries its elements' errors in proportion.", "Without spin–orbit coupling, which lowers free atoms of Tl, Pb, Bi and Po, the cohesive energy is too high.", "The formation energy is relative to hcp Tl, fcc Ag, grey As and trigonal Se.", "Our list of phases has no other structure of this formula, so none was compared.", "r²SCAN+rVV10 puts Cu's and Ag's filled d levels too high, so such a compound's gap is typically 0.6 to 1.1 eV too narrow, and can close."], "caution": "Some of these results are doubtful; see the notes after them.", "structure": {"cell": {"a": 7.057, "b": 7.158, "c": 8.173}, "sites": [["Tl", "2a", 0, 0, 0], ["Ag", "4j", 0, 0.5, 0.1878], ["As", "2c", 0, 0, 0.5], ["Se", "8k", 0.1938, 0.1967, 0.3438]], "relaxed_in": "r²SCAN+rVV10", "before_relaxation": {"source": "a calculated one from the Alexandria database", "space_group": "I222", "cell": {"a": 7.013, "b": 7.382, "c": 8.612}, "sites": [["Tl", "2a", 0, 0, 0], ["Ag", "4j", 0, 0.5, 0.1858], ["As", "2c", 0, 0, 0.5], ["Se", "8k", 0.1944, 0.1926, 0.3451]]}}, "values": {"formation_energy_eV_per_atom": -0.173, "energy_above_hull_meV_per_atom": 23, "cohesive_energy_eV_per_atom": 2.99, "band_gap_eV": 0.0, "states_at_fermi_level_per_eV_per_atom": 0.02, "unenhanced_sommerfeld_coefficient_mJ_per_K2_per_mol_of_atoms": 0.05, "density_g_per_cm3": 6.52, "volume_Å3_per_atom": 25.8, "magnetic_order": "none", "formation_energy_with_spin_orbit_eV_per_atom": -0.153, "band_gap_with_spin_orbit_eV": 0.0, "states_at_fermi_level_with_spin_orbit_per_eV_per_atom": 0.02, "dimensions_of_bonding": 3, "is_polar": false, "nearest_neighbours_Å": {"As–Se": 2.34, "Ag–Se": 2.59, "Tl–Se": 3.32}, "neighbours": {"Tl": "8 Se (4 at 3.32 and 4 at 3.43 Å) [TlSe₈ triangular dodecahedron]", "Ag": "4 Se (2 at 2.59 and 2 at 2.87 Å) and 1 Ag at 3.07 Å [AgSe₄, with angles of 92, 93, 127 and 169°]", "As": "4 Se at 2.34 Å [AsSe₄ tetrahedron, angles 106 to 114°]", "Se": "1 As at 2.34 Å, 2 Ag at 2.59 and 2.87 Å and 2 Tl at 3.32 and 3.43 Å"}, "shortest_distances_of_other_pairs_Å": {"Tl–Ag": 3.89}, "lowest_mixture_of_other_formulas": [{"formula": "TlAsSe2", "space_group": "P2_1/c", "share_of_atoms": 0.5, "formation_energy_eV_per_atom": -0.285, "structure_is_by_analogy": true}, {"formula": "AgSe2", "space_group": "Pa-3", "share_of_atoms": 0.25, "formation_energy_eV_per_atom": -0.088, "structure_is_by_analogy": true}, {"formula": "Ag2Se", "space_group": "P2_12_12_1", "share_of_atoms": 0.25, "formation_energy_eV_per_atom": -0.125, "structure_is_from": "the Materials Project"}], "energy_above_that_mixture_meV_per_atom": 23}, "notes_on_the_results": {"notes": ["The states at the Fermi level are averaged over about 0.1 eV. Its bands overlap so little that this average may be what gives it most of them, so they and the Sommerfeld coefficient are only rough.", "Through its 8 Se, Tl shares edges with 8 Ag and 2 As, and corners with 8 Tl and 4 As. Through its 4 Se, Ag shares edges with 4 Tl, and corners with 4 Ag (Ag–Se–Ag 140°) and 4 As. Through its 4 Se, As shares edges with 2 Tl, and corners with 4 Tl and 8 Ag.", "No lower state came from starting with parallel spins.", "Any gap is under 0.05 eV, as the valence and conduction bands touch or nearly do. They are at most 0.03 eV apart.", "With spin–orbit coupling it has no gap, as the valence and conduction bands touch."], "on_the_method": {"known_error": "On compounds with a large volume per atom in our tests, it missed measured formation enthalpies by 0.06 eV per atom and volumes by 1.7% on average. Its competing phases and elements may have used any of our builds. Put on one zero, their energies agreed within 0.13 meV per atom in nine of ten, but about one magnetic run in fifty ended in another state."}}, "run_times": {"relaxation_and_ground_state": ["The learned potential PET-MAD, first guess at the structure, which DFT may not use (8 atoms): 11 s on 4 vCPUs (AMD EPYC).", "Our DFT code, r²SCAN+rVV10 single point, 5 runs (8 atoms): from 14 s (48 k-points, spin-polarised) to 30 s (192 k-points, spin-polarised, light settings) on 4 vCPUs, summing to 1.8 min.", "Our DFT code, r²SCAN+rVV10 relaxation, 2 runs (8 atoms): 17 s (96 k-points, 9 steps) and 25 s (432 k-points, 2 steps) on 16 vCPUs (Intel Xeon).", "Our DFT code, r²SCAN+rVV10 single point with band energies, 2 runs (8 atoms, 6×6×6 k-mesh): 24 s (bands at 177 k-points) and 30 s (bands at 592 k-points) on 16 vCPUs (Intel Xeon).", "Our DFT code, r²SCAN+rVV10 single point with band energies, 2 runs (8 atoms, 6×6×6 k-mesh): 18 s (bands at 13 k-points) and 23 s (bands at 15 k-points) on 4 vCPUs.", "Our DFT code, r²SCAN+rVV10 single point with density of states (8 atoms, 96 k-points, 768-point k-mesh for the density of states): 18 s on 16 vCPUs (Intel Xeon).", "Our DFT code, r²SCAN+rVV10+SOC single point with density of states (8 atoms, 96 k-points, 768-point k-mesh for the density of states): 3.0 min on 16 vCPUs (Intel Xeon).", "Our DFT code, r²SCAN+rVV10+SOC single point with band energies (8 atoms, 96 k-points, bands at 11 k-points): 20 s on 16 vCPUs (Intel Xeon).", "Together these used 94 vCPU-minutes."]}}